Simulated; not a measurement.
{"property": "core-level binding energies and their shifts (XPS)", "surface": "Mo(110), with half a layer of O in threefold hollows (2×1)", "species": "The face's own top atoms, with nothing added.", "structure_from": "r²SCAN+rVV10 in our DFT code relaxed it.", "series": ["Core levels of metals with adsorbed O, changing the metal, with its usual cover of O", "Core levels of the metals, nitrides and oxides that meet in selective deposition, changing the surface"], "slab": "The slab was cut from the bulk crystal, with 4 atomic layers. The lowest 2 are held at the bulk's places. Here its cell has 64 Mo and 8 O in all, on 1.12 nm². The pattern of O is borrowed from W(110).", "definition": "A binding energy is the energy that takes one electron out of that atom's core shell, with the other electrons relaxed and the nuclei held, as in the main line of an X-ray photoelectron spectrum (XPS). It counts from the Fermi level. For a shift from a gas, the clean face's work function is added. A shift is this line less the other, so that a positive one is a higher binding energy. Its initial-state part is the change in the depth of the shell's Kohn–Sham level without a hole, and its final-state part is the rest, which is negative where the hole is better screened. Satellites, multiplets and vibrations are left out.", "method": "Plane-wave PAW DFT in VASP 6.6.1, in r²SCAN, RPBE and PBEsol, all on that one structure, with a cutoff of 450 eV, real-space projectors, Gaussian smearing of 0.15 eV, a Γ-centred 3×3 mesh, and the Coulomb kernel cut off across the vacuum. The PAW files are Mo_sv and O. Each energy is the difference of two self-consistent total energies, with and without the hole (ΔSCF). The hole is spherical and has no spin, and the rest of the core is frozen. The runs have no spin. The electron goes to the Fermi level. Our own classical correction, for a charge and its mirror image with the calculated dipole, takes out the repulsion of the hole's periodic images. Charges are Bader's, from critic2, and count the hole's own. They're only a rough guide to a shift, since a hole makes its atom's basin swell, and the border between two atoms of one element moves easily. A bond here is a distance within about 0.4 Å of the sum of two covalent radii.", "scale": "The calculation gives only differences, so each functional is made to match one measured line of each element, which no shift depends on: O 1s at 539.9 eV in H2O gas (as given by Ozaki et al., 2016); Mo 3d5/2 at 227.9 eV from the Fermi level in molybdenum (as given by the X-Ray Data Booklet).", "known_errors": "Our lab check was on faces of metals, clean and with atoms or small molecules. r²SCAN missed 19 measured shifts of the substrate's own top atoms by 0.07 eV on average, or 20% of their mean size (RPBE by 0.06 eV and PBEsol by 0.06 eV), and by 0.1 at most, and had the right sign in 15 of the 15 of 0.2 eV or more. It missed 34 binding energies by 0.20 eV on average, or 0.05% (RPBE by 0.26 eV and PBEsol by 0.27 eV), and by 0.7 at most. In a change of those from one species or surface to another it missed by 0.29 eV, or 23% of the changes' mean size. That met our own marks. On the molecules by which we chose the PAW files, r²SCAN's shifts differed on average from those of all-electron PySCF, whose whole core relaxes, by 0.03 eV for O (2%; 8 molecules; 0.05 eV in the final-state part alone) and 0.17 eV for Mo (3%; 4 molecules; 0.04 eV in the final-state part alone). In tests on Al, Cu or Ru, a line moved by 0.02 eV on average and 0.07 at most with the holes twice as far apart, at the same coverage (6 holes, in PBEsol); by 0.01 eV on average and 0.02 at most with a finer k-mesh (6 holes, in PBEsol); by 0.04 eV on average and 0.14 at most with a cutoff of 600 eV and exact projectors (6 holes, in r²SCAN). At the top of a tall species the holes' distance moved one by 0.11 eV. No thicker slab of a metal was tested. A line also depends on its structure: bonds 0.02 Å shorter moved one molecule's Hf 4f by 0.22 eV.", "substrate": {"about": "Its own lines are of a hole in a supercell of 64 atoms of the bulk crystal, at the slab's calculated lattice. The scales' crystals have lattices of their own, so even a pure metal's line can differ a little from the one that sets its scale.", "binding_energy_eV": {"Mo 3d5/2": {"r²SCAN": 227.9, "RPBE": 227.9, "PBEsol": 227.9}}, "clean_face's_work_function_eV": {"r²SCAN": 5.09, "RPBE": 4.9, "PBEsol": 5.16}}, "lines": [{"line": "O 1s", "atom": "O1", "which_is": "O bonded to 3 Mo", "atoms_like_it_with_itself": 8, "bond_lengths_ang": {"Mo": [2.02, 2.04, 2.05]}, "height_over_the_clean_face's_outermost_heavy_atom_ang": 0.0, "binding_energy_eV": {"r²SCAN": 530.12, "RPBE": 530.19, "PBEsol": 530.4}, "in_r²SCAN": {"bader_charge_without_and_with_the_hole_e": [-1.08, -0.75], "correction_for_the_hole's_images_already_included_eV": 0.0}}, {"line": "Mo 3d5/2", "atom": "Mo2", "which_is": "Mo bonded to 2 O and 10 Mo", "atoms_like_it_with_itself": 8, "bond_lengths_ang": {"O": [2.04, 2.05], "Mo": "2.60 to 3.17"}, "height_over_the_clean_face's_outermost_heavy_atom_ang": -1.1, "binding_energy_eV": {"r²SCAN": 228.29, "RPBE": 228.23, "PBEsol": 228.22}, "shifts": [{"from": "the substrate's own line", "eV": {"r²SCAN": 0.39, "RPBE": 0.33, "PBEsol": 0.33}, "initial-state_part_in_r²SCAN_eV": 0.44, "final-state_part_in_r²SCAN_eV": -0.05}], "in_r²SCAN": {"bader_charge_without_and_with_the_hole_e": [0.61, 0.15], "correction_for_the_hole's_images_already_included_eV": 0.0}}, {"line": "Mo 3d5/2", "atom": "Mo3", "which_is": "Mo bonded to O and 10 Mo", "atoms_like_it_with_itself": 8, "bond_lengths_ang": {"O": [2.02], "Mo": "2.60 to 3.18"}, "height_over_the_clean_face's_outermost_heavy_atom_ang": -1.2, "binding_energy_eV": {"r²SCAN": 228.05, "RPBE": 228.0, "PBEsol": 228.0}, "shifts": [{"from": "the substrate's own line", "eV": {"r²SCAN": 0.16, "RPBE": 0.11, "PBEsol": 0.1}, "initial-state_part_in_r²SCAN_eV": 0.25, "final-state_part_in_r²SCAN_eV": -0.09}], "in_r²SCAN": {"bader_charge_without_and_with_the_hole_e": [0.37, -0.07], "correction_for_the_hole's_images_already_included_eV": 0.0}}, {"line": "Mo 3d5/2", "atom": "Mo4", "which_is": "Mo bonded to 14 Mo", "atoms_like_it_with_itself": 16, "bond_lengths_ang": {"Mo": "2.71 to 3.15"}, "height_over_the_clean_face's_outermost_heavy_atom_ang": -3.4, "binding_energy_eV": {"r²SCAN": 228.01, "RPBE": 227.99, "PBEsol": 227.98}, "shifts": [{"from": "the substrate's own line", "eV": {"r²SCAN": 0.11, "RPBE": 0.09, "PBEsol": 0.08}, "initial-state_part_in_r²SCAN_eV": 0.04, "final-state_part_in_r²SCAN_eV": 0.07}], "in_r²SCAN": {"bader_charge_without_and_with_the_hole_e": [0.04, -0.47], "range_of_the_like_atoms'_initial-state_shifts_from_this_one_eV": [0.0, 0.07], "correction_for_the_hole's_images_already_included_eV": 0.0}}], "agreement_of_the_functionals": {"shifts_whose_sign_they_agree_on": 2, "shifts_whose_sign_they_disagree_on": 0, "other_shifts_within_0.1_eV_of_zero_in_one_or_more": 1, "their_mean_span": "0.05 eV, or 22% of the shifts' mean size"}, "structure": {"about": "In Å, with z along the outward normal. The atoms with lines are numbered, and the slab's nearest atoms follow.", "cell_ang": [[10.891, 0.0, 0.0], [-3.63, 10.268, 0.0], [0.0, 0.0, 18.0]], "atoms": ["O1 0.00 0.00 0.00", "Mo2 1.44 -0.94 -1.11", "Mo3 -1.41 -0.84 -1.18", "Mo4 3.22 -2.18 -3.38", "Mo 0.53 1.62 -1.11", "O 0.91 -2.57 0.00", "Mo 4.03 -0.83 -1.18", "Mo -4.01 -0.94 -1.11", "Mo -0.40 0.38 -3.32", "Mo 2.33 -3.48 -5.59", "Mo 4.14 -0.92 -5.59", "Mo -2.23 -2.18 -3.38", "Mo 0.51 -2.19 -3.33", "Mo 2.31 0.38 -3.38", "Mo 4.12 -4.75 -3.38", "Mo -2.32 1.73 -1.18", "Mo -0.50 -3.40 -1.18", "Mo 2.35 -3.51 -1.11", "O -0.91 2.57 0.00", "Mo 5.95 -2.19 -3.33", "Mo -3.14 0.38 -3.38", "Mo 4.94 -3.40 -1.18", "Mo 1.42 -0.92 -5.59", "Mo 1.42 -4.76 -3.32", "Mo 5.05 -3.48 -5.59", "Mo 5.04 0.38 -3.32", "Mo 3.13 1.73 -1.18", "Mo -3.10 -3.51 -1.11"]}, "run_times": ["the ground state of a slab in VASP, in PBEsol and then RPBE and then r²SCAN (72 atoms): 2,416 s on 16 vCPUs (AMD EPYC).", "a core hole of a slab in VASP, in PBEsol and then RPBE and then r²SCAN, 4 runs (72 atoms): 1,770 to 3,151 s each on 16 vCPUs (AMD EPYC, Intel Xeon).", "the ground state of a crystal in VASP, in PBEsol and then RPBE and then r²SCAN (64 atoms): 3,874 s on 16 vCPUs (AMD EPYC).", "a core hole of a crystal in VASP, in PBEsol and then RPBE and then r²SCAN (64 atoms): 3,239 s on 16 vCPUs (AMD EPYC)."]}